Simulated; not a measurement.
{"material": "bilayer AlSiSe₃", "family": "van der Waals bilayers", "design": {"layer": "AlSiSe3"}, "joint": "bilayer AlSiSe₃", "method": "Two layers in vacuum, at 0 K, with their atoms and lattice relaxed in r²SCAN+rVV10 (PAW, 500 eV, and 700 eV for the lattice). They are also pressed up to 1.2 Å closer and relaxed again, and the lower minimum is kept. Stiffnesses are those between the layers' centres of mass, with each plane of atoms free to move as a whole, and that for shear is the mean of two directions. The parted layers keep the joint's lattice. Where a crystal has two unlike gaps that alternate, only one is calculated. Band gaps are found on a k-mesh, where any spin–orbit shift is r²SCAN's, and any shift to HSE06 is interpolated from a mesh that may be coarser. Energies and forces have no spin–orbit coupling or dipole correction. No other stacking, magnetic order or charge-density wave is sought.", "check_against_measurements": {"summary": "Against the shear modes of few-layer graphene, hBN and 18 stacks of chalcogenides, measured by Raman scattering or pump and probe, the mean shear stiffness was 38% off in a change between two of them, and it met the check's bar only without Bi₂Te₃ (Zhao et al., 2014), which had been set aside beforehand. It was too low in every case, and by 26 to 62% in the tellurides, among them MnBi₂Te₄ (Bartram et al., 2022), the only magnet or ternary, and one crystal's softer direction was threefold off (Froehlicher et al., 2017). Against breathing modes the normal stiffness was too low in 17 of 20 crystals, and most of its error is from Bi₂Te₃ and MnBi₂Te₄, whose measurements others contradict. The gap was 0.15 Å wider on average than 26 bulk crystals' (Crystallography Open Database), or 0.08 Å without the four whose outermost atoms are pnictogens. The work of separation missed its bar, and at 0.19 J/m² off in a change did no better than predicting none.", "properties": {"shear stiffness": {"bar": "met", "least_change_taken_as_resolved": "40%"}, "normal stiffness": {"bar": "missed, with an error in a change of 76% on all 20 crystals, against a bar of 28%, and 104% for predicting no change", "least_change_taken_as_resolved": "80%"}, "gap between the layers": {"bar": "missed, with an error in a change of 0.33 Å, against a bar of 0.15, and 0.64 for predicting no change", "least_change_taken_as_resolved": "0.35 Å"}}, "failed": {"work of separation": "an error in a change of 0.19 J/m², against a bar of 0.10 and 0.19 for predicting no change"}}, "start": "The layers began as they lie in a library's structure of the crystal, which a learned potential had relaxed. The library doesn't list that structure as measured. Their gap began at 3.70 Å. Once relaxed, they were pressed 1.2 Å closer and relaxed again, which led to the same energy, within 0.002 J/m².", "spins": "The calculation has no spin polarisation.", "k_mesh": [10, 10], "values": {"normal_stiffness_GPa_per_nm": 47.3, "breathing_mode_per_cm": 30.6, "breathing_mode_share_of_rigid_motion": 1.0, "shear_stiffness_GPa_per_nm": 8.8, "shear_modes_per_cm": [13.2, 13.2], "gap_between_outermost_nuclei_angstrom": 3.428, "nearest_atoms": "Se–Se", "nearest_distance_angstrom": 3.89, "work_of_separation_J_per_m2": 0.246, "rigid_pull_angstrom_and_J_per_m2": [[-0.36, 0.0455], [-0.18, 0.0095], [0.0, 0.0], [0.18, 0.0066], [0.36, 0.022], [0.54, 0.0415], [0.72, 0.0624], [0.9, 0.0827], [1.08, 0.1015]], "one_layer_as_it_lies_in_the_joint": {"method": "HSE06 plus r²SCAN's spin–orbit shift", "band_gap_eV": 3.2}, "bilayer": {"method": "HSE06 plus r²SCAN's spin–orbit shift", "band_gap_eV": 2.9}}, "structure_before_relaxing": {"lattice_angstrom": [[6.3381, 0.0, 0.0], [-3.169, 5.4889, 0.0], [0.0, 0.0, 25.92]], "symbols": ["Al", "Se", "Se", "Se", "Se", "Se", "Se", "Si", "Al", "Si", "Al", "Se", "Se", "Se", "Se", "Se", "Se", "Si", "Al", "Si"], "positions_angstrom": [[3.169, 1.83, 9.464], [2.047, 3.545, 7.819], [2.245, 0.0, 7.819], [-1.122, 1.944, 7.819], [1.122, 1.944, 11.11], [-2.047, 3.545, 11.11], [4.093, 0.0, 11.11], [0.0, 0.0, 8.343], [0.0, 3.659, 9.464], [0.0, 0.0, 10.585], [3.169, 1.83, 16.456], [2.047, 3.545, 14.81], [2.245, 0.0, 14.81], [-1.122, 1.944, 14.81], [1.122, 1.944, 18.101], [-2.047, 3.545, 18.101], [4.093, 0.0, 18.101], [0.0, 0.0, 15.335], [0.0, 3.659, 16.456], [0.0, 0.0, 17.577]], "layer": [0, 0, 0, 0, 0, 0, 0, 0, 0, 0, 1, 1, 1, 1, 1, 1, 1, 1, 1, 1]}, "structure": {"lattice_angstrom": [[6.2763, 0.0, 0.0], [-3.1381, 5.4354, 0.0], [0.0, 0.0, 25.92]], "symbols": ["Al", "Se", "Se", "Se", "Se", "Se", "Se", "Si", "Al", "Si", "Al", "Se", "Se", "Se", "Se", "Se", "Se", "Si", "Al", "Si"], "positions_angstrom": [[3.138, 1.812, 9.611], [2.026, 3.509, 7.977], [2.224, 0.0, 7.977], [-1.112, 1.926, 7.977], [1.111, 1.925, 11.246], [-2.027, 3.51, 11.246], [4.053, 0.0, 11.246], [0.0, 0.0, 8.492], [0.0, 3.624, 9.611], [0.0, 0.0, 10.727], [3.138, 1.812, 16.309], [2.027, 3.51, 14.674], [2.223, 0.0, 14.674], [-1.111, 1.925, 14.674], [1.112, 1.926, 17.943], [-2.026, 3.509, 17.943], [4.052, 0.0, 17.943], [0.0, 0.0, 15.193], [0.0, 3.624, 16.309], [0.0, 0.0, 17.428]], "layer": [0, 0, 0, 0, 0, 0, 0, 0, 0, 0, 1, 1, 1, 1, 1, 1, 1, 1, 1, 1]}, "run_times": ["r²SCAN+rVV10 relaxation of the lattice in the DFT code, 2 runs (20 atoms): 178 to 446 s each on 16 vCPUs (Intel Xeon).", "r²SCAN+rVV10 relaxation, 3 runs (10 to 20 atoms): 17 to 41 s each on 16 vCPUs (AMD EPYC, Intel Xeon).", "r²SCAN+rVV10 single points, 9 runs (20 atoms): 98 to 542 s each on 16 vCPUs (AMD EPYC).", "r²SCAN+rVV10 band edges, 4 runs (10 to 20 atoms): 8 to 14 s each on 16 vCPUs (Intel Xeon).", "r²SCAN spin–orbit band edges (10 atoms): 25 s on 16 vCPUs (AMD EPYC).", "HSE06 band edges, 2 runs (10 to 20 atoms): 23 to 90 s each on 16 vCPUs (AMD EPYC, Intel Xeon).", "r²SCAN spin–orbit band edges (20 atoms): 36 s on 60 vCPUs (AMD EPYC)."]}